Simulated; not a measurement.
{"formula": "BaMgF4", "space_group": "Cmc2_1", "property": "relaxed structure and formation energy", "method": {"name": "r²SCAN", "program": "dft", "known_error": "On oxides and halides in our tests, it missed measured formation enthalpies by 0.07 eV per atom and volumes by 1% on average. Its competing phases and elements may have used one too. Put on one zero, their energies agreed within 0.13 meV per atom in nine of ten, but about one magnetic run in fifty ended in another state."}, "notes": ["A learned potential took the relaxation's first steps, and DFT finished it. No distortion of lower symmetry was looked for, except any that an order of spins or orbitals brings, so the crystal may be unstable against one.", "The hull is built from a list of measured and predicted phases of these elements, in the same method. Most of those were relaxed by a learned potential and then loosely by DFT, which in a few left the potential's cell as it was.", "A label such as F1 counts that element's sites, in the structure's order.", "The formation energy is relative to bcc Ba, hcp Mg and F₂ molecules.", "The gap of a halide in r²SCAN is typically 25 to 35% too narrow, by our tests."], "structure": {"cell": {"a": 4.124, "b": 14.477, "c": 5.819}, "sites": [["Ba", "4a", 0, 0.148, 0], ["Mg", "4a", 0, 0.4141, 0.0366], ["F", "4a", 0, 0.079, 0.5453], ["F", "4a", 0, 0.3039, 0.2337], ["F", "4a", 0, 0.333, 0.772], ["F", "4a", 0, 0.4753, 0.3462]], "relaxed_in": "r²SCAN", "before_relaxation": {"source": "a measured one from the Crystallography Open Database", "space_group": "Cmc2_1", "cell": {"a": 4.127, "b": 14.515, "c": 5.82}, "sites": [["Ba", "4a", 0, 0.1483, 0], ["Mg", "4a", 0, 0.4145, 0.0342], ["F", "4a", 0, 0.0789, 0.5434], ["F", "4a", 0, 0.3045, 0.2297], ["F", "4a", 0, 0.3347, 0.7692], ["F", "4a", 0, 0.4755, 0.345]]}}, "values": {"formation_energy_eV_per_atom": -4.017, "energy_above_hull_meV_per_atom": 4, "cohesive_energy_eV_per_atom": 5.23, "band_gap_eV": 8.0, "gap_is_direct": false, "least_direct_gap_eV": 8.03, "density_g_per_cm3": 4.54, "volume_Å3_per_atom": 14.48, "magnetic_order": "none", "dimensions_of_bonding": 3, "is_polar": true, "nearest_neighbours_Å": {"Mg–F": 1.94, "Ba–F": 2.61}, "neighbours": {"Ba": "11 F at 2.61 to 3.33 Å [2 more F at 3.82 Å]", "Mg": "6 F at 1.94 to 2.07 Å [MgF₆ octahedron, angles 80 to 98°]", "F1": "2 Mg at 2.07 Å (174° apart) and 3 Ba (1 at 2.83, 1 at 3.30 and 1 at 3.33 Å)", "F2": "1 Mg at 1.97 Å and 3 Ba (1 at 2.64 and 2 at 2.67 Å)", "F3": "1 Mg at 1.94 Å and 3 Ba (2 at 2.61 and 1 at 2.99 Å)", "F4": "2 Mg at 1.95 and 2.01 Å (151° apart) and 2 Ba at 2.87 Å"}, "shortest_distances_of_other_pairs_Å": {"Ba–Mg": 3.51, "Mg–Mg": 3.83}, "lowest_mixture_of_other_formulas": [{"formula": "Ba2Mg3F10", "space_group": "C2/m", "share_of_atoms": 0.833, "formation_energy_eV_per_atom": -3.988, "structure_is_from": "the Materials Project"}, {"formula": "BaF2", "space_group": "Fm-3m", "share_of_atoms": 0.167, "formation_energy_eV_per_atom": -4.183, "structure_is_from": "the Materials Project"}], "energy_above_that_mixture_meV_per_atom": 4}, "measured": ["Measured at 250 K: a = 4.127 Å, b = 14.515 Å and c = 5.820 Å (Posse et al., Acta Crystallographica B, 2009; COD 2104451). The relaxed volume is 0.3% smaller. In the measured cell, the relaxed fractional coordinates put every atom within 0.03 Å of its measured place.", "The measured spontaneous polarisation is 7.7 μC/cm², along c (quoted by Núñez Valdez et al., arXiv:1510.09181, 2015). In this crystal's measurements the axes have been renamed where needed, so that they should be the calculated cell's. The papers may name them otherwise.", "Measured: density 4.5 g/cm³.", "Measured: density 4.539 g/cm³ (orthorhombic, 293 K, X-ray density).", "Measured: optical gap 9.5 eV (absorption onset from transmission and excitation spectra).", "Measured: volume 14.50 Å³/atom (200 K, diffraction).", "Measured: volume 14.44 Å³/atom (100 K, diffraction)."], "notes_on_the_results": {"notes": ["Through its 11 F, Ba shares faces with 2 Ba and 2 Mg, edges with 6 Ba and 5 Mg, and corners with 2 Ba. Through its 6 F, Mg shares faces with 2 Ba, edges with 5 Ba, and corners with 4 Mg (Mg–F–Mg 151 to 174°).", "Another structure of this formula, one from the Materials Project in space group Cmcm, lies 8 meV per atom above the crystal.", "The relaxed crystal is itself among the listed phases, one from the Materials Project, and the Materials Project or the COD lists a sample in its space group.", "No moments survive from a start with parallel spins.", "The band gap is indirect, from a point near k = (0.46, 0.02, 0) to Γ. The least direct gap lies at Γ. Here k is in the reciprocal axes of the conventional cell."]}, "run_times": {"relaxation_and_ground_state": ["r²SCAN single point, 2 runs (12 atoms): 8 s (48 k-points, spin-polarised) and 10 s (216 k-points) on 4 vCPUs (AMD EPYC).", "r²SCAN relaxation (12 atoms, 48 k-points, 5 steps): 8 s on 4 vCPUs (AMD EPYC).", "r²SCAN single point with band energies, 3 runs (12 atoms, 48 k-points): from 7 s (bands at 11 k-points) to 13 s (bands at 83 k-points) on 4 vCPUs (AMD EPYC), summing to 28 s.", "Together these used 3.6 vCPU-minutes."]}}